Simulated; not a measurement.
{"formula": "Sc2Ir2Ga3Al", "space_group": "Cm", "property": "relaxed structure and formation energy", "method": {"name": "r²SCAN", "program": "dft", "known_error": "On alloys and other crystals with few anions or none in our tests, it missed measured formation enthalpies by 0.05 eV per atom and volumes by 1.5% on average. Its competing phases and elements may have used any of our builds. Put on one zero, their energies agreed within 0.13 meV per atom in nine of ten, but about one magnetic run in fifty ended in another state."}, "notes": ["A learned potential took the relaxation's first steps, and DFT finished it. No distortion of lower symmetry was looked for, except any that an order of spins or orbitals brings, so the crystal may be unstable against one.", "The values with spin–orbit coupling rest on a further run, with no atom moved. All the others leave it out.", "The hull is built from a list of measured and predicted phases of these elements, in the same method. Most of those were relaxed by a learned potential and then loosely by DFT, which in a few left the potential's cell as it was.", "In our tests the cohesive energies of 22 transition metals missed by 0.4 eV per atom on average, and a compound carries its elements' errors in proportion.", "The states at the Fermi level are averaged over about 0.1 eV.", "A label such as Sc1 counts that element's sites, in the structure's order.", "The formation energy is relative to hcp Sc (ferromagnetic in r²SCAN, unlike the real metal; the moments lower that metal by about 40 meV per Sc atom), fcc Ir, α-Ga and fcc Al.", "Our list of phases has no other structure of this formula, so none was compared."], "values": {"formation_energy_eV_per_atom": -0.823, "energy_above_hull_meV_per_atom": 78, "cohesive_energy_eV_per_atom": 5.12, "band_gap_eV": 0.0, "states_at_fermi_level_per_eV_per_atom": 0.55, "unenhanced_sommerfeld_coefficient_mJ_per_K2_per_mol_of_atoms": 1.3, "density_g_per_cm3": 8.76, "volume_Å3_per_atom": 16.84, "magnetic_order": "none", "formation_energy_with_spin_orbit_eV_per_atom": -0.819, "band_gap_with_spin_orbit_eV": 0.0, "states_at_fermi_level_with_spin_orbit_per_eV_per_atom": 0.55, "dimensions_of_bonding": 3, "is_polar": true, "nearest_neighbours_Å": {"Ir–Al": 2.5, "Ir–Ga": 2.53, "Sc–Ir": 2.71}, "neighbours": {"Sc1": "3 Ir (1 at 2.71 and 2 at 2.95 Å), 7 Ga at 2.95 to 3.19 Å, 3 Al (1 at 2.99 and 2 at 3.26 Å) and 2 Sc at 3.67 and 3.72 Å [2 more Ir at 3.56 to 3.64 Å]", "Sc2": "3 Ir (1 at 2.77 and 2 at 2.91 Å), 8 Ga at 2.93 to 3.23 Å, 2 Al at 3.00 Å and 2 Sc at 3.67 and 3.72 Å [2 more Ir at 3.55 to 3.61 Å]", "Ir1": "2 Al at 2.54 Å, 4 Ga (1 at 2.54, 1 at 2.55 and 2 at 2.57 Å) and 3 Sc (1 at 2.71 and 2 at 2.95 Å)", "Ir2": "1 Al at 2.50 Å, 5 Ga (1 at 2.53, 2 at 2.56 and 2 at 2.59 Å) and 3 Sc (1 at 2.77 and 2 at 2.91 Å)", "Ga1": "3 Ir (1 at 2.55 and 2 at 2.56 Å), 2 Ga at 2.65 and 2.69 Å and 5 Sc (2 at 2.95, 1 at 3.03 and 2 at 3.22 Å) [2 more Ga at 3.13 Å]", "Ga2": "3 Ir (1 at 2.54 and 2 at 2.59 Å), 1 Ga at 2.69 Å, 3 Al (1 at 2.77 and 2 at 3.05 Å) and 5 Sc (2 at 2.97, 1 at 3.07 and 2 at 3.23 Å)", "Ga3": "3 Ir (1 at 2.53 and 2 at 2.57 Å), 1 Ga at 2.65 Å, 1 Al at 2.68 Å and 5 Sc (2 at 2.93, 1 at 3.08 and 2 at 3.19 Å) [2 more Ga at 3.13 Å]", "Al": "3 Ir (1 at 2.50 and 2 at 2.54 Å), 4 Ga (1 at 2.68, 1 at 2.77 and 2 at 3.05 Å) and 5 Sc (1 at 2.99, 2 at 3.00 and 2 at 3.26 Å)"}, "lowest_mixture_of_other_formulas": [{"formula": "Sc3IrGa5", "space_group": "P-62m", "share_of_atoms": 0.5, "formation_energy_eV_per_atom": -0.812, "structure_is_by_analogy": true}, {"formula": "IrAl", "space_group": "Pm-3m", "share_of_atoms": 0.25, "formation_energy_eV_per_atom": -1.037, "structure_is_from": "the Materials Project"}, {"formula": "Sc6Ir5Ga7", "space_group": "P6_3/mcm", "share_of_atoms": 0.25, "formation_energy_eV_per_atom": -0.943, "structure_is_from": "OQMD"}], "energy_above_that_mixture_meV_per_atom": 78}, "structure": {"cell": {"a": 9.597, "b": 4.161, "c": 6.749, "beta": 90.29}, "sites": [["Sc", "2a", 0, 0, 0], ["Sc", "2a", 0.1571, 0, 0.5054], ["Ir", "2a", 0.2819, 0, 0.0017], ["Ir", "2a", 0.8685, 0, 0.5055], ["Ga", "2a", 0.4422, 0, 0.7011], ["Ga", "2a", 0.4424, 0, 0.3021], ["Ga", "2a", 0.7094, 0, 0.8027], ["Al", "2a", 0.7217, 0, 0.1988]], "relaxed_in": "r²SCAN", "before_relaxation": {"source": "a calculated one from the Open Quantum Materials Database", "space_group": "Cm", "cell": {"a": 9.697, "b": 4.216, "c": 6.706, "beta": 90.28}, "sites": [["Sc", "2a", 0, 0, 0], ["Sc", "2a", 0.1621, 0, 0.5025], ["Ir", "2a", 0.2824, 0, 0.0006], ["Ir", "2a", 0.8731, 0, 0.5018], ["Ga", "2a", 0.4465, 0, 0.6998], ["Ga", "2a", 0.449, 0, 0.2996], ["Ga", "2a", 0.7105, 0, 0.7998], ["Al", "2a", 0.7203, 0, 0.1967]]}}, "notes_on_the_results": {"notes": ["No lower state came from starting with parallel or opposed spins."]}, "run_times": {"relaxation_and_ground_state": ["The learned potential PET-MAD, first guess at the structure, which DFT may not use (8 atoms): 12 s on 4 vCPUs (Intel Xeon).", "r²SCAN single point, 8 runs (8 atoms): from 14 s (288 k-points, light settings) to 32 s (240 k-points, spin-polarised, light settings) on 4 vCPUs (AMD EPYC), summing to 3.0 min.", "r²SCAN single point, 5 runs: from 17 s (8 atoms, 768 k-points) to 35 s (16 atoms, 144 k-points, spin-polarised, light settings) on 16 vCPUs (AMD EPYC), summing to 2.0 min.", "r²SCAN relaxation (8 atoms, 288 k-points, 6 steps): 19 s on 16 vCPUs (AMD EPYC).", "r²SCAN single point with band energies (8 atoms, 320 k-points, bands at 424 k-points): 17 s on 16 vCPUs (AMD EPYC).", "r²SCAN single point with density of states (8 atoms, 162 k-points, 1,296-point k-mesh for the density of states): 11 s on 16 vCPUs (AMD EPYC).", "r²SCAN+SOC single point with density of states (8 atoms, 162 k-points, 1,296-point k-mesh for the density of states): 59 s on 16 vCPUs (AMD EPYC).", "Together these used 73 vCPU-minutes."]}}